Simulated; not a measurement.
{"film": "amorphous In–Zn oxide (In:Zn = 1:1)", "atoms_in_a_cell": {"In": 36, "Zn": 36, "O": 90}, "method": "Plane-wave PAW calculations in our DFT code, on periodic amorphous cells of about 72 metal atoms, which a learned potential quenched and r²SCAN relaxed. The other methods are single points there, and the nuclei are at rest. DD-PBE0 has 1/ε∞ of exact exchange, and HISS is a double range-separated hybrid. DD-RSH-CAM has Thomas and Fermi's range here, counting the d shells, which isn't fitted to ε(q) as the published method's is. In the gaps that share is 0.248 and that range 1.28 Å⁻¹, while for ε∞ DD-PBE0's share is 1.11 over r²SCAN's ε∞ of the cell. The structures are from the one k-point (¼, ¼, ¼), and the levels and masses from a 2×2×2 mesh that includes Γ. Permittivities are by perturbation theory, with the field on a shifted 2×2×2 mesh. The middle of the smooth cutoff is at 540 eV, or 510 in the hybrids and 570 in TASK, and the ageing's trials were at 330.", "film's_making": "The film is modelled by 7 cubic, periodic and stoichiometric cells of 162 atoms, with no surface and no hydrogen of their own. A learned potential cooled each from a melt, at 10 K/ps from 1,900 to 700 K, at no pressure. 5 more of this film's cells were dropped for beginning to crystallise. r²SCAN relaxed the cells to zero pressure, though a cube keeps a shear stress of about 1 GPa, and aged them: it put a vacancy (neutral, and +2) or a proton at each O, or a hydride beside each metal atom, relaxed, undid that and relaxed again, and kept any form that was over 0.04 eV lower with no O–O or metal–metal bond. A wider search can still find lower ones. A sputtered or ALD film isn't made so, and its structure may differ.", "definitions": "The gap is from the highest filled level to the lowest empty one. The former is a localised tail state, so it isn't a Tauc gap. An edge's zero is the electrostatic potential within 0.5 Å of the O nuclei, less the free atom's, as a mean. It depends on the PAW datasets, so only changes between films in one method mean anything. Those aren't band offsets, since the zero moves with O's neighbours, as a core level does. The mass is the mean of three at the conduction band's minimum, with no carriers. The ions' part is harmonic and at fixed strain, and one soft mode can raise it greatly, so a film's is its cells' median. A metal atom is bonded to each O within 2.65 Å for In, 2.4 for Ga and 2.5 for Zn. The number of atoms that a state is spread over is the inverse of the sum of their shares' squares. Bragg strength is the mean of the three largest |⟨exp(ik·r)⟩|², and crystal-like atoms are counted by Steinhardt's q₆, each for the more ordered of the cations and the anions. A cell that passed 0.35 or 25% was dropped.", "known_errors": "In one cell of InGaZnO₄, Γ alone gave gaps within 0.05 eV (1.1%) of this mesh's in r²SCAN, TASK, HSE06, PBE0, DD-RSH-CAM and G₀W₀, and finer meshes raised r²SCAN's ε∞ by 0.4%. G₀W₀'s gap there, at Γ, was 21% wider from HSE06 than from r²SCAN. Before any ageing, eight cells of InGaZnO₄ that were three times as large had mean gaps at Γ 11 ± 4% narrower in r²SCAN and 7 ± 2% in HSE06 than eight of this size (with standard errors). So the gap isn't converged in size, probably since a larger cell holds a deeper tail state. In r²SCAN those cells were 1.3 ± 0.8% denser, and their mean bonds 0.1 to 0.2% longer. For ten cells drawn at random across the films, r²SCAN in VASP (at 600 eV, with its own PAW datasets) gave gaps at Γ 1.2 to 2.7% narrower than our DFT code's, and pressures of 0.8 to 1.1 GPa, which our DFT code's stiffnesses turn into 0.8 to 1.2% more volume. With harder datasets, at 750 eV and Γ alone, one of them had −0.6 GPa.", "lab_check": "Against measured films, r²SCAN's densities of InGaZnO₄, In₂O₃ and Ga₂O₃ were 2.3% off and the peaks of six bond lengths 0.9% (root mean squares), within our bars of 5 and 2%. Ten measured gaps, of eight compositions from In:Ga:Zn 1:0:1 to Ga₂O₃, were compared with the nearest of ours. On average HSE06's were 21% too narrow, which misses our bar of 15%, r²SCAN's 56%, TASK's 25% and those of G₀W₀ on r²SCAN 6%, while HISS's were 8% too wide, DD-PBE0's 9% and DD-RSH-CAM's 34%. A measured gap is an extrapolated onset, which leaves out the tail states that set these. HSE06's changes with composition were off by 18% of the measured changes (0.14 eV), within our bar of 50%. With no bar set, for InGaZnO₄ and Ga₂O₃ the root of DD-PBE0's ε∞ was 3 to 5% under the refractive index at 620 to 980 nm, and that ε∞ with the ions' part was 1 and 10% over the static permittivity. The masses and edges weren't checked.", "cell": 6, "structure_in_r²SCAN": {"cube's_side_Å": 12.7836, "positions_Å": ["In 3.788 10.332 10.845", "In 0.225 2.458 3.505", "In 3.940 3.255 2.893", "In 4.224 10.423 3.239", "In 1.554 5.165 4.905", "In 8.720 10.452 1.501", "In 1.058 5.130 1.465", "In 9.487 12.373 3.767", "In 0.966 12.408 10.979", "In 7.612 10.114 10.795", "In 8.094 8.882 7.304", "In 4.120 12.540 0.579", "In 11.631 8.389 1.229", "In 3.317 7.254 11.941", "In 6.281 5.569 7.509", "In 2.922 3.626 7.633", "In 10.338 5.592 0.358", "In 8.298 3.435 11.749", "In 3.293 7.427 8.447", "In 7.732 4.436 2.155", "In 8.866 3.023 7.849", "In 11.870 6.673 4.386", "In 7.881 0.087 6.689", "In 4.949 3.793 10.097", "In 5.770 0.457 3.318", "In 11.932 12.345 1.540", "In 10.230 3.791 4.331", "In 0.680 8.812 10.606", "In 2.355 0.225 3.251", "In 3.528 0.764 9.524", "In 11.031 4.296 10.176", "In 10.823 10.761 11.721", "In 7.519 7.271 0.475", "In 1.334 0.848 6.914", "In 0.489 6.034 8.890", "In 2.305 7.913 2.689", "Zn 4.434 5.624 5.254", "Zn 2.371 10.756 8.285", "Zn 11.181 0.653 8.626", "Zn 5.024 6.952 2.179", "Zn 5.568 9.735 0.810", "Zn 10.700 2.836 1.308", "Zn 6.505 0.581 10.912", "Zn 7.160 8.252 3.540", "Zn 8.514 6.040 9.728", "Zn 11.260 1.511 11.498", "Zn 11.270 11.104 6.352", "Zn 6.693 3.231 5.182", "Zn 10.014 5.985 7.173", "Zn 9.717 8.930 4.827", "Zn 1.897 10.226 5.667", "Zn 11.022 1.165 5.762", "Zn 0.716 2.480 9.651", "Zn 9.919 8.008 11.317", "Zn 1.534 10.308 0.732", "Zn 10.632 8.710 8.609", "Zn 5.114 5.035 12.745", "Zn 4.392 8.236 5.286", "Zn 6.137 7.761 10.069", "Zn 2.144 4.239 11.240", "Zn 5.992 2.463 0.566", "Zn 12.315 9.979 3.704", "Zn 6.039 11.134 8.359", "Zn 9.002 0.070 10.034", "Zn 8.081 5.842 5.122", "Zn 0.988 2.244 0.529", "Zn 8.672 0.763 0.459", "Zn 4.137 12.656 6.270", "Zn 5.589 1.895 7.706", "Zn 7.110 10.696 4.826", "Zn 0.416 8.387 6.899", "Zn 12.130 3.785 6.843", "O 6.742 9.283 8.912", "O 8.754 11.100 12.256", "O 0.650 9.240 2.157", "O 12.760 9.926 5.654", "O 4.258 8.249 10.162", "O 6.218 5.151 5.467", "O 7.692 8.027 11.299", "O 3.848 5.272 11.224", "O 9.684 7.703 0.561", "O 7.274 2.215 6.725", "O 1.342 1.193 4.789", "O 0.896 2.875 7.520", "O 4.112 11.396 9.061", "O 5.516 11.583 1.977", "O 2.858 9.235 4.392", "O 9.182 7.351 8.307", "O 0.369 6.648 6.043", "O 10.174 6.131 10.905", "O 11.567 11.751 3.503", "O 5.060 3.912 8.015", "O 11.842 8.839 11.852", "O 3.485 1.500 7.354", "O 5.789 12.748 7.209", "O 9.189 0.903 8.252", "O 7.914 2.605 1.040", "O 2.283 8.970 7.411", "O 8.745 10.239 3.734", "O 12.452 8.072 8.725", "O 7.335 12.661 4.556", "O 0.771 0.886 2.005", "O 8.362 1.322 11.396", "O 5.428 4.050 1.649", "O 5.413 1.664 9.693", "O 6.994 6.511 2.573", "O 9.976 4.430 2.235", "O 4.178 8.827 1.869", "O 1.806 7.133 10.246", "O 11.455 2.294 9.611", "O 8.883 3.981 9.731", "O 0.889 6.409 3.326", "O 10.199 9.469 6.746", "O 3.201 4.237 5.627", "O 5.732 9.390 4.403", "O 3.918 6.762 3.799", "O 8.309 4.979 7.131", "O 10.415 2.922 6.402", "O 8.068 7.848 5.326", "O 2.400 9.266 12.089", "O 10.456 3.584 12.160", "O 0.402 4.465 10.317", "O 3.095 12.377 11.505", "O 12.533 3.400 1.670", "O 2.715 11.421 1.854", "O 11.477 5.122 8.153", "O 2.312 5.640 7.979", "O 1.447 0.580 9.133", "O 0.118 11.444 12.629", "O 2.168 3.738 0.288", "O 5.343 6.941 0.208", "O 5.670 0.802 12.599", "O 10.965 12.480 10.458", "O 10.804 10.419 1.147", "O 2.487 6.651 0.997", "O 0.473 1.564 11.595", "O 5.424 2.358 4.064", "O 7.431 10.746 6.736", "O 1.301 10.627 9.873", "O 10.728 1.007 0.579", "O 12.173 6.361 0.918", "O 9.812 9.617 10.135", "O 8.158 4.000 4.162", "O 10.919 1.802 3.867", "O 12.450 4.122 4.835", "O 3.855 1.271 2.114", "O 2.378 11.787 6.635", "O 4.736 7.110 6.871", "O 7.201 9.054 1.622", "O 2.908 2.973 9.800", "O 12.110 0.076 7.034", "O 6.550 5.963 9.504", "O 10.167 5.823 5.181", "O 11.100 8.382 3.528", "O 8.501 12.482 1.996", "O 9.810 12.405 5.792", "O 6.185 3.689 11.722", "O 5.609 10.392 11.839", "O 4.077 12.268 4.363", "O 8.185 5.279 0.199", "O 7.270 11.944 9.794", "O 2.019 3.860 3.155"], "greatest_shear_stress_from_being_held_cubic_GPa": 1.3}, "network_in_r²SCAN": {"percent_of_atoms_by_their_number_of_bonds": {"In": {"4": 6, "5": 42, "6": 53}, "Zn": {"4": 83, "5": 14, "6": 3}, "O": {"3": 17, "4": 80, "5": 3}}, "bonds'_quartiles_Å": {"In–O": [2.119, 2.164, 2.226], "Zn–O": [1.96, 1.998, 2.052]}, "percent_of_linked_polyhedra_that_share": {"a corner": 74, "an edge": 26, "a face": 0}, "radius_of_a_cell's_widest_void_to_the_nuclei_Å": 2.4, "Bragg_strength": 0.23, "percent_of_crystal-like_atoms": 18, "mean_Bader_charges_e": {"In": 1.92, "Zn": 1.29, "O": -1.29}}, "edge_states_in_HSE06": {"highest_filled": {"atoms_that_it_is_spread_over": 8, "percent_on": {"In": 2, "Zn": 15, "O": 83}}, "lowest_empty": {"atoms_that_it_is_spread_over": 148, "percent_on": {"In": 30, "Zn": 21, "O": 49}}}, "warnings_on_these_values": ["permittivities: soft_polar_mode"], "values": {"gap, in eV": {"r²SCAN": 0.87, "TASK": 1.72, "HSE06": 1.94, "HISS": 2.83, "DD-PBE0": 2.61, "DD-RSH-CAM": 3.43, "G₀W₀ on r²SCAN": 2.26}, "valence edge against a reference at the O atoms, in eV": {"r²SCAN": -10.07, "TASK": -10.55, "HSE06": -10.89, "HISS": -11.92, "DD-PBE0": -11.29, "DD-RSH-CAM": -12.15}, "conduction edge against a reference at the O atoms, in eV": {"r²SCAN": -9.2, "TASK": -8.83, "HSE06": -8.95, "HISS": -9.08, "DD-PBE0": -8.67, "DD-RSH-CAM": -8.72}, "electron's effective mass, in m₀": {"r²SCAN": 0.205, "TASK": 0.26, "HSE06": 0.234}, "optical permittivity ε∞": {"r²SCAN": 4.48, "DD-PBE0": 3.99}, "ions' part of the static permittivity": {"r²SCAN": 9.4}, "density, in g/cm³": {"r²SCAN": 6.3}, "mean In–O bond, in Å": {"r²SCAN": 2.177}, "mean Zn–O bond, in Å": {"r²SCAN": 2.01}, "mean number of bonds of In": {"r²SCAN": 5.47}, "mean number of bonds of Zn": {"r²SCAN": 4.19}, "mean number of bonds of O": {"r²SCAN": 3.87}}, "ageing_in_r²SCAN": {"trials": 557, "of_which_lowered_the_cell": 7, "lower_forms_taken": 5, "each_cell's_fall_in_energy_eV": [0.42], "like_trials_afterwards_at_random_sites": 24, "falls_of_over_0.04_eV_in_those": []}, "note_on_the_runs": "A run of the ageing, or of its test, holds dozens to hundreds of relaxations, of which only the longest gives the steps and atoms below. A figure in a warning there is one run's.", "run_times": ["anneals by molecular dynamics, and relaxations with a learned potential, and not DFT, 7 runs (162 atoms): 130 to 1,187 s each on one shared H100.", "r²SCAN relaxation of the atoms and the volume, in our DFT code, 2 runs (162 atoms): 8 to 9 s each on one H200.", "r²SCAN relaxations that age the cell, in our DFT code, 2 runs (161 to 163 atoms): 599 to 1,213 s each on one H200.", "permittivities by perturbation theory, in r²SCAN and then DD-PBE0, in our DFT code (162 atoms): 157 s on one H200.", "single points in r²SCAN, TASK, HSE06, HISS, DD-PBE0, DD-RSH-CAM, with the search for lower states, in our DFT code (162 atoms): 185 s on one H200.", "G₀W₀ on r²SCAN, in our DFT code (162 atoms): 35 s on one H200.", "effective masses by perturbation theory, in r²SCAN, TASK and HSE06, in our DFT code (162 atoms): 20 s on one H200.", "r²SCAN relaxations that test the cell's ageing, in our DFT code (161 atoms): 78 s on one H200."]}